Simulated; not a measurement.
{"formula": "IrAuZn", "space_group": "P4/nmm", "property": "band gap", "method": {"name": "HSE06, without phonons or spin–orbit coupling", "program": "dft", "known_error": "In our tests HSE06 closed several narrow gaps, of up to 0.3 eV, and an optical one of 0.75 eV. A zero can also be false where the real crystal has a lower symmetry."}, "structure": {"origin_choice": 2, "cell": {"a": 2.775, "c": 11.774}, "sites": [["Ir", "2c", 0.25, 0.25, 0.0769], ["Au", "2c", 0.25, 0.25, 0.3992], ["Zn", "2c", 0.25, 0.25, 0.768]], "relaxed_in": "r²SCAN", "starting_structure": "a calculated one from the Alexandria database"}, "values": {"band_gap_eV": 0.0, "band_gap_with_spin_orbit_eV": null}, "ground_state": {"method": "r²SCAN", "program": "dft", "energy_above_hull_meV_per_atom": 26, "band_gap_eV": 0.0, "band_gap_with_spin_orbit_eV": 0.0, "magnetic_order": "none"}, "notes_on_the_results": {"notes": ["HSE06 with spin–orbit coupling wasn't run, since so plain a metal would have no gap with it either."]}, "run_times": {"this_property": ["HSE06 single point with band energies (6 atoms, 200 k-points, bands at 10 k-points): 16 s on 16 vCPUs (AMD EPYC)."]}}